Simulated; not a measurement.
{"formula": "La5Ni2Al", "space_group": "I4/mcm", "property": "Bader charges", "method": {"name": "r²SCAN, with Bader's analysis of the density", "program": "our DFT code", "known_error": "In our tests on over 100 crystals, our DFT code's and VASP's mean charges of an element differed by 0.01 e in the median, and by about 0.3 e at most, in perchlorates, where our DFT code's match a calculation with all the electrons."}, "notes": ["A Bader charge is not an oxidation state: in a salt it's usually smaller, and in an alloy it also counts how the atoms share the space.", "Our own script averages the atoms' charges, and gives any maximum of the density on a bond between two like atoms of a non-metal or metalloid to those atoms.", "Electrons between the atoms, as in an electride, count as an atom's unless the density has a maximum there."], "caution": "The crystal's structure or ground state is in some doubt; see the notes after the results.", "values": {"mean_charges_e": {"La": 0.9, "Ni": -1.42, "Al": -1.66}, "mean_basin_volumes_Å3": {"La": 27.3, "Ni": 23.9, "Al": 35.5}}, "structure": {"cell": {"a": 8.056, "c": 13.549}, "sites": [["La", "4c", 0, 0, 0], ["La", "16l", 0.1595, 0.6595, 0.1387], ["Ni", "8h", 0.3806, 0.8806, 0], ["Al", "4a", 0, 0, 0.25]], "relaxed_in": "r²SCAN", "starting_structure": "a calculated one from the Alexandria database"}, "ground_state": {"method": "r²SCAN", "program": "our DFT code", "energy_above_hull_meV_per_atom": 48, "magnetic_order": "ferromagnetic", "kind_of_order_is_decided_in_this_method": false}, "notes_on_the_results": {"notes": ["The remaining notes are on the crystal's structure and ground state.", "DFT often gives a metal weak moments that the real one lacks, so this one's may not be real."]}, "run_times": {"this_property": ["Our DFT code, r²SCAN single point with Bader charges, 2 runs (16 atoms, 200 k-points, spin-polarised): 79 s to 2.2 min each on 16 vCPUs (Intel Xeon)."]}}